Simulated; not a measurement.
{"formula": "Rb2SbB3O8", "space_group": "P2_1/c", "property": "point defect", "of": {"defect": "Si on B's site", "site": ["B", "4e", 0.0989, 0.1666, 0.7073]}, "method": {"name": "HSE06 supercell at one k-point, with the atoms held where r²SCAN left them after a search in PBEsol, and corrected for its size", "program": "VASP 6.6.1, with our DFT code for the band gap and the permittivities, and pydefect 0.10.1 for the correction"}, "notes": ["Charges from +1 to −1 were calculated, in a supercell of 112 atoms whose images lie 11.5 Å apart. There, at one mean-value k-point, away from Γ, VASP relaxed twelve defect structures with PBEsol, and then, with r²SCAN, the best at each charge that the defect held. A relaxation stops, often at its first step in the second functional, once it is predicted to gain under 4 meV more in the first or 8 meV in the second, and that gain is counted. One that runs out of steps may have up to 50 meV left. The size correction (after Kumagai and Oba) uses a static permittivity of 6.2 to 7.1 by axis. Of three sites it is on the one that is lowest at a charge of +1, by 0.62 and 2.27 eV in PBEsol. Its other charges were started only there, and on another site its levels may differ.", "VASP then ran HSE06 on three of the defect's structures and on the perfect cell, with the atoms held. Those are the states that were stable in r²SCAN or might become so, and the hybrid hasn't tested any other charge. The valence-band top is the perfect cell's highest level, moved by r²SCAN's step from its k-point to the true top, and the gap of 5.7 eV is HSE06's by our DFT code. These values leave out spin–orbit coupling, which hardly changes the ground state's gap.", "Only the nearest neighbours are listed, so longer bonds may be left out.", "The remaining notes are on the crystal's structure and ground state.", "The gap in r²SCAN is typically 20 to 30% too narrow, by our tests."], "caution": "Some of these results are doubtful; see the notes after them.", "values": {"host_band_gap_eV": 5.67, "stable_charges": null, "transition_levels": [{"charges": "+1/-1", "above_valence_band_eV": null, "below_conduction_band_eV": null}]}, "structure": {"cell": {"a": 5.97, "b": 11.368, "c": 11.376, "beta": 103.67}, "sites": [["Rb", "4e", 0.2103, 0.0995, 0.416], ["Rb", "4e", 0.2504, 0.0977, 0.0175], ["Sb", "4e", 0.3695, 0.6902, 0.7193], ["B", "4e", 0.0989, 0.1666, 0.7073], ["B", "4e", 0.2423, 0.7405, 0.4468], ["B", "4e", 0.3332, 0.5237, 0.2046], ["O", "4e", 0.0155, 0.736, 0.9015], ["O", "4e", 0.0479, 0.6526, 0.7068], ["O", "4e", 0.1507, 0.0499, 0.6631], ["O", "4e", 0.2907, 0.641, 0.1806], ["O", "4e", 0.3094, 0.2276, 0.7701], ["O", "4e", 0.3078, 0.6614, 0.5416], ["O", "4e", 0.4159, 0.7153, 0.8979], ["O", "4e", 0.4506, 0.5175, 0.7403]], "relaxed_in": "r²SCAN", "starting_structure": "a measured one from the Crystallography Open Database"}, "ground_state": {"method": "r²SCAN", "program": "our DFT code", "energy_above_hull_meV_per_atom": 0, "magnetic_order": "none"}, "notes_on_the_results": {"notes": ["The study in r²SCAN has these doubts. At a charge of −1, but for the move of the conduction-band bottom to HSE06's, electrons are bound hardly more deeply than in the perfect crystal, if at all, and may lie on the host. So that charge isn't counted. Whether a charge more negative than +1 is stable isn't known, since that turns on an energy that this method can't give. The hybrid ran only on its structures, so a level beside a charge of −1 isn't settled here either.", "As the Fermi level rises through the gap, the defect's charge seems to go from +1 to −1. (+1/−1) isn't settled, and came out 4.11 eV above the valence-band top and 1.56 eV below the conduction-band bottom. It takes more than one electron at once (negative U), and there the charge 0 lies 0.52 eV higher.", "Counting from the valence-band top, the study from r²SCAN's energies, in the same gap, has (+1/−1) at 4.07 eV. Not all of that study's levels are settled.", "At a charge of +1, it has 4 O at 1.61 Å, where B had 4 O at 1.46 to 1.49 Å. At a charge of −1, it has 4 O at 1.58 to 1.65 Å, where B had 4 O at 1.46 to 1.49 Å, and 3 O atoms have moved 0.8 to 1.0 Å off their sites.", "HSE06 often makes so wide a gap too narrow, by a few tenths of an eV or, in the widest, by over 2 eV, so levels may lie further from one edge or both than is given, and one just inside the true gap may be missed."], "on_the_method": {"known_error": "Twenty donors' levels were 0.13 eV from measured ones on average, but the eight deeper than 0.1 eV were 0.3 off and the worst 1.2."}}, "run_times": {"this_property": ["Our DFT code, r²SCAN single point (56 atoms, 16 k-points): 12 s on 16 vCPUs (Intel Xeon).", "Our DFT code, HSE06 single point with band energies (56 atoms, 8 k-points, bands at 1 k-point): 4.4 min on 32 vCPUs (Intel Xeon).", "Our DFT code, r²SCAN single point with band energies (56 atoms, 36 k-points, bands at 4 k-points): 16 s on 16 vCPUs (Intel Xeon).", "Our DFT code, r²SCAN DFPT Γ-point phonons, permittivity and Born charges with their ground state (56 atoms, 16 k-points, further k-points of its own for the field's response): 2.1 min on 16 vCPUs (AMD EPYC).", "pydefect, finite-size charge corrections, 13 runs: 2 to 4 s each on 4 vCPUs, summing to 32 s.", "Its runs, timed or not, include those on the perfect crystal, and the semilocal search for the defect's structures."]}}